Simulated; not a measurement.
{"formula": "KH3Se2O6", "space_group": "Pbcn", "property": "relaxed structure and ground state", "method": {"name": "PBE", "program": "dft", "in_general": "The crystal is relaxed with density functional theory in a plane-wave PAW code, using PBE, a GGA functional, with spin. DFT starts from a learned potential's guess (PET-MAD or PET-OMat) where that lies near the starting structure, and from the starting structure too where the guess goes far. A few collinear magnetic orders are tried wherever a moment survives, and the relaxation keeps the starting symmetry unless such an order lowers it. All this is at 0 K, for perfectly ordered crystals, without zero-point energy, spin–orbit coupling, a Hubbard U or long-range dispersion forces.", "caveats": ["In the real crystal, the H of each of the shortest hydrogen bonds lies in one of two places at random. Here it lies midway between them."]}, "values": {"volume_Å3_per_atom": 14.89, "density_g_per_cm3": 2.75, "formation_energy_eV_per_atom": -1.053, "band_gap_eV": 4.71, "least_direct_gap_eV": 4.71, "magnetic_order": "none"}, "structure": {"cell": {"a": 16.558, "b": 6.569, "c": 6.57}, "sites": [["K", "4c", 0, 0.1957, 0.25], ["H", "4c", 0, 0.6259, 0.25], ["H", "8d", 0.1651, 0.0612, 0.5344], ["Se", "8d", 0.1463, 0.297, 0.795], ["O", "8d", 0.0636, 0.3871, 0.6572], ["O", "8d", 0.1049, 0.1037, 0.9281], ["O", "8d", 0.2004, 0.1722, 0.596]], "relaxed_in": "PBE", "starting_structure": "a calculated one from the Materials Project", "before_relaxation": {"space_group": "Pbcn", "cell": {"a": 16.252, "b": 6.403, "c": 6.478}, "sites": [["K", "4c", 0, 0.1886, 0.25], ["H", "4c", 0, 0.6233, 0.25], ["H", "8d", 0.172, 0.0585, 0.531], ["Se", "8d", 0.1502, 0.308, 0.7908], ["O", "8d", 0.0634, 0.3866, 0.6491], ["O", "8d", 0.1112, 0.1091, 0.9328], ["O", "8d", 0.2069, 0.1785, 0.5914]]}}, "notes_on_the_results": {"notes": ["Relaxed KH₃Se₂O₆: space group Pbcn, 48 atoms in the primitive cell, 14.89 Å³ per atom, 2.75 g/cm³", "Neighbours: K has 8 O at 2.80 to 3.14 Å. H1 has 2 O at 1.22 Å (172° apart). H2 has 1 O at 1.02 Å, and faces 1 O at 1.63 Å (O–H···O 176°). Se has 3 O (1 at 1.69, 1 at 1.75 and 1 at 1.78 Å) [SeO₃ trigonal pyramid]. O1 has 1 H at 1.22 Å, 1 Se at 1.75 Å and 2 K at 3.00 and 3.14 Å. O2 has 1 H at 1.63 Å on another atom, 1 Se at 1.69 Å and 2 K at 2.80 and 2.87 Å. O3 has 1 H at 1.02 Å and 1 Se at 1.78 Å.", "The strongest bonds, judged by their lengths, form layers, and the shortest contact between those is Se–O at 3.22 Å.", "Formation energy: −1.053 eV per atom, from bcc K (space group Im-3m), H₂ molecules, trigonal Se (space group P3_121) and O₂ molecules.", "Magnetism: no moments survive from a start with parallel spins.", "Band gap (PBE): 4.71 eV, direct, at Γ."]}, "run_times": {"this_calculation": ["The learned potential PET-MAD, first guess at the structure, which DFT may not use (48 atoms): 16 s on 4 vCPUs (AMD EPYC).", "PBE single point (48 atoms, 18 k-points, spin-polarised): 2.8 min on 4 vCPUs (Intel Xeon).", "PBE relaxation, 2 runs (48 atoms): 23 s (60 k-points, 2 steps) and 28 s (18 k-points, 14 steps) on 16 vCPUs.", "PBE single point with band energies, 2 runs (48 atoms, 18 k-points): 8 s (bands at 11 k-points) and 21 s (bands at 36 k-points) on 16 vCPUs (AMD EPYC).", "Together these used 34 vCPU-minutes."]}}